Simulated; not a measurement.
{"formula": "Mn2FeIrP2", "space_group": "Pmc2_1", "property": "relaxed structure and formation energy", "method": {"name": "r²SCAN", "program": "dft", "known_error": "On magnetic metals in our tests, it missed measured formation enthalpies by 0.08 eV per atom and volumes by 2% on average. Its competing phases and elements may have used any of our builds. Put on one zero, their energies agreed within 0.13 meV per atom in nine of ten, but about one magnetic run in fifty ended in another state."}, "notes": ["A learned potential took the relaxation's first steps, and DFT finished it. No distortion of lower symmetry was looked for, except any that an order of spins or orbitals brings, so the crystal may be unstable against one.", "The values with spin–orbit coupling rest on a further run, with no atom moved and the spins started along c. All the others leave it out.", "The hull is built from a list of measured and predicted phases of these elements, in the same method. Most of those were relaxed by a learned potential and then loosely by DFT, which in a few left the potential's cell as it was.", "In our tests the cohesive energies of 22 transition metals missed by 0.4 eV per atom on average, and a compound carries its elements' errors in proportion.", "The states at the Fermi level are averaged over about 0.1 eV.", "A label such as Mn1 counts that element's sites, in the structure's order.", "Our list of phases has no other structure of this formula, so none was compared.", "r²SCAN puts the magnetic metals Cr, Fe and Co too low in energy beside many of their compounds, so one that has been made can seem unstable, most of all where that element is among its competing phases. In our tests, the formation energies of CoSb, Co₂P, Zr₂Co, HfCo₂, FeGe, FeSi and Cr₃Si lay about 0.1 to 0.2 eV per atom above measured ones, but those of Pt's alloys with Cr or Fe (CrPt₃, FePt, FePt₃ and Fe₃Pt) lay about as far below.", "r²SCAN can give a metal moments that are too large, or that the real one lacks, and can choose the wrong order.", "r²SCAN's large moments on Mn made several metals' volumes over 5% too large in our tests."], "structure": {"cell": {"a": 3.706, "b": 6.817, "c": 6.116}, "sites": [["Mn", "2a", 0, 0.0775, 0], ["Mn", "2b", 0.5, 0.4199, 0.0429], ["Fe", "2a", 0, 0.318, 0.3729], ["Ir", "2b", 0.5, 0.1841, 0.6737], ["P", "2a", 0, 0.3869, 0.7397], ["P", "2b", 0.5, 0.1403, 0.2918]], "relaxed_in": "r²SCAN", "before_relaxation": {"source": "a calculated one, made by putting other elements into a structure from the Materials Project or the Crystallography Open Database and relaxing it with the learned potential PET-OMat", "space_group": "Pmc2_1", "cell": {"a": 3.651, "b": 6.852, "c": 5.963}, "sites": [["Mn", "2a", 0, 0.0828, 0], ["Mn", "2b", 0.5, 0.4247, 0.0579], ["Fe", "2a", 0, 0.3156, 0.3804], ["Ir", "2b", 0.5, 0.1812, 0.6785], ["P", "2a", 0, 0.3884, 0.7574], ["P", "2b", 0.5, 0.1455, 0.2844]]}}, "values": {"formation_energy_eV_per_atom": -0.565, "energy_above_hull_meV_per_atom": 19, "cohesive_energy_eV_per_atom": 4.73, "band_gap_eV": 0.0, "states_at_fermi_level_per_eV_per_atom": 0.56, "unenhanced_sommerfeld_coefficient_mJ_per_K2_per_mol_of_atoms": 1.32, "density_g_per_cm3": 9.02, "volume_Å3_per_atom": 12.88, "magnetic_order": "antiferromagnetic", "kind_of_order_is_decided_in_this_method": true, "net_moment_μB_per_formula_unit": 0.0, "formation_energy_with_spin_orbit_eV_per_atom": -0.558, "band_gap_with_spin_orbit_eV": 0.0, "states_at_fermi_level_with_spin_orbit_per_eV_per_atom": 0.55, "dimensions_of_bonding": 3, "is_polar": true, "nearest_neighbours_Å": {"Fe–P": 2.17, "Ir–P": 2.33, "Mn–P": 2.44}, "neighbours": {"Mn1": "5 P (2 at 2.61, 1 at 2.64 and 2 at 2.69 Å), 4 Ir (2 at 2.78 and 2 at 2.82 Å), 2 Fe at 2.81 Å and 2 Mn at 2.99 Å", "Mn2": "5 P (1 at 2.44, 2 at 2.57 and 2 at 2.63 Å), 2 Ir at 2.77 and 2.82 Å, 4 Fe (2 at 2.78 and 2 at 2.83 Å) and 2 Mn at 2.99 Å", "Fe": "4 P (1 at 2.17, 2 at 2.27 and 1 at 2.29 Å), 2 Ir at 2.77 Å and 6 Mn (2 at 2.78, 2 at 2.81 and 2 at 2.83 Å) [FeP₄ tetrahedron, angles 100 to 114°]", "Ir": "4 P (1 at 2.33 and 3 at 2.35 Å), 2 Fe at 2.77 Å and 6 Mn (1 at 2.77, 2 at 2.78 and 3 at 2.82 Å)", "P1": "2 Fe at 2.17 and 2.29 Å, 2 Ir at 2.35 Å and 5 Mn (2 at 2.57, 2 at 2.63 and 1 at 2.64 Å)", "P2": "2 Fe at 2.27 Å, 2 Ir at 2.33 and 2.35 Å and 5 Mn (1 at 2.44, 2 at 2.61 and 2 at 2.69 Å)"}, "shortest_distances_of_other_pairs_Å": {"Fe–Fe": 3.71, "Ir–Ir": 3.71}, "lowest_mixture_of_other_formulas": [{"formula": "MnFeP", "space_group": "P-62m", "share_of_atoms": 0.5, "formation_energy_eV_per_atom": -0.536, "structure_is_by_analogy": true}, {"formula": "MnIr", "space_group": "P4/mmm", "share_of_atoms": 0.2, "formation_energy_eV_per_atom": -0.471, "structure_is_by_analogy": true}, {"formula": "IrP2", "space_group": "P2_1/c", "share_of_atoms": 0.2, "formation_energy_eV_per_atom": -0.829, "structure_is_from": "the Materials Project"}, {"formula": "Mn2P", "space_group": "Pnma", "share_of_atoms": 0.1, "formation_energy_eV_per_atom": -0.553, "structure_is_by_analogy": true}], "energy_above_that_mixture_meV_per_atom": 19}, "notes_on_the_results": {"notes": ["Through its 5 P, Mn1 shares edges with 6 Mn, 2 Fe and 4 Ir, and corners with 8 Mn (Mn–P–Mn 134 to 137°), 6 Fe and 2 Ir. Through its 5 P, Mn2 shares edges with 6 Mn, 4 Fe and 2 Ir, and corners with 8 Mn (Mn–P–Mn 134 to 142°), 2 Fe and 6 Ir. Through its 4 P, Fe shares edges with 6 Mn and 2 Ir, and corners with 8 Mn, 4 Fe (Fe–P–Fe 110 to 124°) and 4 Ir. Through its 4 P, Ir shares edges with 6 Mn and 2 Fe, and corners with 8 Mn, 4 Fe and 4 Ir (Ir–P–Ir 104 to 115°).", "The formation energy is relative to antiferromagnetic δ-Mn (lower in r²SCAN than its usual form), ferromagnetic bcc Fe, fcc Ir and black P (measured enthalpies usually start from red P or else from white P, which lies higher).", "The Mn₂P in the mixture lies 18 meV per atom below a measured form, which is in space group P-62m (COD 1539073)."]}, "run_times": {"relaxation_and_ground_state": ["The learned potential PET-OMat, first guess at the structure, which DFT may not use (12 atoms): 10 s on 4 vCPUs (AMD EPYC).", "r²SCAN single point, 2 runs (12 atoms, 60 k-points, spin-polarised): 21 to 23 s each on 4 vCPUs (AMD EPYC).", "r²SCAN single point, 59 runs (spin-polarised): from 10 s (12 atoms, 320 k-points, light settings) to 4.2 min (24 atoms, 160 k-points, light settings) on 16 vCPUs, summing to 36 min.", "r²SCAN relaxation, 7 runs (spin-polarised): from 25 s (12 atoms, 240 k-points, 6 steps) to 1.8 min (24 atoms, 120 k-points, 7 steps) on 16 vCPUs (AMD EPYC), summing to 5.7 min.", "r²SCAN single point with band energies (24 atoms, 294 k-points, bands at 160 k-points, spin-polarised): 1.9 min on 16 vCPUs (AMD EPYC).", "r²SCAN single point with density of states (24 atoms, 64 k-points, 512-point k-mesh for the density of states, spin-polarised): 53 s on 16 vCPUs (AMD EPYC).", "r²SCAN+SOC single point with density of states (24 atoms, 64 k-points, 512-point k-mesh for the density of states): 2.1 min on 16 vCPUs (AMD EPYC).", "Together these used 13 vCPU-hours."]}}